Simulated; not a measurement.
{"formula": "Y2Ni3Ga", "space_group": "P6_3/mmc", "property": "Bader charges", "method": {"name": "r²SCAN, with Bader's analysis of the density", "program": "our DFT code", "known_error": "In our tests on over 100 crystals, our DFT code's and VASP's mean charges of an element differed by 0.01 e in the median, and by about 0.3 e at most, in perchlorates, where our DFT code's match a calculation with all the electrons."}, "notes": ["A Bader charge is not an oxidation state: in a salt it's usually smaller, and in an alloy it also counts how the atoms share the space.", "Our own script averages the atoms' charges, and gives any maximum of the density on a bond between two like atoms of a non-metal or metalloid to those atoms.", "Electrons between the atoms, as in an electride, count as an atom's unless the density has a maximum there."], "values": {"mean_charges_e": {"Y": 1.49, "Ni": -0.82, "Ga": -0.52}, "mean_basin_volumes_Å3": {"Y": 14.9, "Ni": 16.4, "Ga": 16.9}}, "structure": {"cell": {"a": 5.224, "c": 8.12}, "sites": [["Y", "4f", "1/3", "2/3", 0.0604], ["Ni", "6h", 0.8323, 0.6646, 0.25], ["Ga", "2a", 0, 0, 0]], "relaxed_in": "r²SCAN", "starting_structure": "a calculated one from the Alexandria database"}, "ground_state": {"method": "r²SCAN", "program": "our DFT code", "energy_above_hull_meV_per_atom": 34, "magnetic_order": "none"}, "run_times": {"this_property": ["Our DFT code, r²SCAN single point with Bader charges (12 atoms, 600 k-points): 52 s on 4 vCPUs (Intel Xeon)."]}}